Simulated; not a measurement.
{"formula": "La2Ti2O7", "space_group": "P2_1", "property": "point defect", "of": {"defect": "Zr on La's site", "site": ["La", "2a", 0.2792, 0.0963, 0.6148]}, "method": {"name": "r²SCAN supercell at one k-point, searched from several starting structures in PBEsol, relaxed in VASP, given its energies by single points in our DFT code, corrected for its size, and set against HSE06's band edges, with VASP's changes of energy in a larger supercell of 176 atoms", "program": "VASP 6.6.1 for the supercells' structures, with our DFT code for their energies, our DFT code for the band edges and the permittivity, our DFT code for the search for higher spins, and pydefect 0.10.1 for the correction", "known_error": "Twenty donors' levels were 0.15 eV from measured ones on average, but the seven deeper than 0.1 eV were 0.4 off and the worst 1.4; formation energies were 0.5 eV off for Schottky and Frenkel pairs, nearly all in halides, and a like calculation of neutral oxygen vacancies was 0.8 eV off; those tests had no larger supercell. All those tests but the oxygen vacancies' had VASP's energies for the supercells, and not our DFT code's. For those energies the cells weren't relaxed again in our DFT code, which would usually change the energies only slightly."}, "notes": ["Only the nearest neighbours are listed, so longer bonds may be left out. An element's sites are numbered in the order in which the structure lists them. In such a compound of Ti, HSE06's gap may be too wide as well as too narrow, and the levels' depths err with it. The edges' error also passes into the formation energies of charged states, and of those with a shallow or localised carrier.", "The remaining notes are on the crystal's structure and ground state.", "In a wide-gap oxide of Ti, V, Nb, Ta, Mo or W, the gap in r²SCAN is typically 0 to 15% below the measured edge of absorption, by our tests."], "caution": "Some of these results are doubtful; see the notes after them.", "structure": {"cell": {"a": 7.784, "b": 5.564, "c": 13.078, "beta": 98.57}, "sites": [["La", "2a", 0.1474, 0, 0.0819], ["La", "2a", 0.2267, 0.5906, 0.4026], ["La", "2a", 0.2792, 0.0963, 0.6148], ["La", "2a", 0.3505, 0.5429, 0.8894], ["Ti", "2a", 0.0318, 0.5845, 0.6193], ["Ti", "2a", 0.0775, 0.0533, 0.8225], ["Ti", "2a", 0.4168, 0.5491, 0.1741], ["Ti", "2a", 0.4726, 0.0858, 0.379], ["O", "2a", 0.0334, 0.3308, 0.5178], ["O", "2a", 0.0297, 0.8959, 0.686], ["O", "2a", 0.0864, 0.7929, 0.9076], ["O", "2a", 0.1033, 0.3861, 0.7266], ["O", "2a", 0.1216, 0.2734, 0.9303], ["O", "2a", 0.1741, 0.6319, 0.1952], ["O", "2a", 0.2233, 0.0508, 0.3924], ["O", "2a", 0.2733, 0.6612, 0.5932], ["O", "2a", 0.3274, 0.0217, 0.8084], ["O", "2a", 0.3834, 0.2782, 0.1028], ["O", "2a", 0.4033, 0.7633, 0.0611], ["O", "2a", 0.4381, 0.4001, 0.3154], ["O", "2a", 0.476, 0.3302, 0.5197], ["O", "2a", 0.4897, 0.8919, 0.2704]], "relaxed_in": "r²SCAN", "starting_structure": "a measured one from the Crystallography Open Database"}, "values": {"host_band_gap_eV": 4.48, "stable_charges": null, "transition_levels": [{"charges": "+1/0", "above_valence_band_eV": null, "below_conduction_band_eV": null}], "formation_energy_with_fermi_level_at_valence_band_top_eV": {"+1": -2.99, "0": null}, "formation_energy_with_fermi_level_in_mid_gap_eV": -0.75, "growth_for_these_energies": {"favours_the_defect": "most", "chemical_potentials_from_elements_at_0_K_eV": {"Zr": -2.93, "La": -3.76}, "in_equilibrium_with": ["solid ZrO₂ from the Materials Project", "solid LaTi₂O₅ (structure by analogy)"]}, "unpaired_electrons": {"+1": 0, "0": 1}}, "ground_state": {"method": "r²SCAN", "program": "our DFT code", "energy_above_hull_meV_per_atom": 0, "magnetic_order": "none"}, "notes_on_the_results": {"notes": ["Charges from +1 to −1 were calculated, in a supercell of 88 atoms whose images lie 9.6 Å apart. There, at one mean-value k-point, away from Γ, VASP relaxed 68 defect structures with PBEsol, and then, with r²SCAN, the best at each charge that the defect held. A relaxation stops, often at its first step in the second functional, once it is predicted to gain under 4 meV more in the first or 8 meV in the second, and that gain is counted. One that runs out of steps may have up to 50 meV left. The size correction (after Kumagai and Oba) uses a static permittivity of 39 to 93 by axis. Each of three sites of La had its own search through the charges. The numbers here are for the site La3, on which the defect costs least in r²SCAN, to within 0.05 eV, at a charge of 0. Of the four sites that La has, only three were calculated.", "Aligned by the mean electrostatic potential, HSE06's valence-band top lies 0.69 eV below r²SCAN's, and its conduction-band bottom 0.50 eV above r²SCAN's, whose gap is 3.30 eV with the supercell's settings. Unless it is said below, a deep level stays put while those edges move, so its depth changes by that edge's shift.", "The formation energies and levels are from single points in our DFT code with r²SCAN, at the same k-point, on the structures that VASP relaxed: the perfect cell's and the defect's at charges of +1, 0 and −1, and also as the trapped electron distorts it. The elements' energies are our DFT code's too, as the chemical potentials are. The structures, the spins, the orbitals that decide which states count, the changes in the larger supercell and the relaxation that follows a capture are VASP's. So are r²SCAN's own gap and band edges above. Any other structure's energy is VASP's, plus the two codes' difference at the nearest of those charges.", "With r²SCAN, VASP also relaxed the states that are stable or nearly so in a larger supercell, of 176 atoms whose images lie 13.6 Å apart, and corrected them likewise. That changed their energies by −0.15 eV at +1. The results include those changes, while the structures, the relaxation that follows a capture and the energy of any state that wasn't run there are the first cell's. Counting from the valence-band top, the first cell alone gave (+1/0) at 4.00 eV. Not all of that is settled. A still larger cell might move the formation energy by up to as much again, either way.", "Not every state passed its checks in the larger supercell: at a charge of 0, a carrier that was held in the first cell didn't stay localised there (in the form without the electron trapped); at a charge of 0, not every run there finished and came to rest (in the form with the electron trapped). So that cell gives no settled energy at a charge of 0. Any figure for that charge is only rough, and takes its change from the nearest states that passed, as −0.15 eV at 0. Any figure for a trapped electron that failed has the first cell's binding, and is only rough. That leaves the list of stable charges and the level (+1/0) unsettled.", "It isn't known whether the defect can turn negative.", "At a charge of +1, it has 8 O at 2.12 to 2.47 Å, where La had 9 O at 2.44 to 2.89 Å (of which 1 O is now 3.35 Å away), and lies 0.3 Å off the site. At a charge of 0 the defect has the localised electron. 73% of its orbital is on one Ti. The Ti's 6 bonds to O, of 1.83 to 2.27 Å, change by between −0.06 and +0.12 Å.", "Where a closed shell's last filled and first empty orbitals lay close in energy and were at least partly localised, our DFT code relaxed it in r²SCAN both without spin and as a triplet, in the first supercell. For the charge of −1, where they lay 0.04 eV apart, the triplet puts an electron into the conduction band, and so isn't counted as a state of the defect; its total energy is 0.21 eV lower than the closed shell's. With the true, wider gap the defect might hold such a triplet, so the spin at −1 is unsure in r²SCAN. The spins' order may differ in the larger supercell, where they weren't compared. No state with opposed spins and no net moment was sought.", "For the charge of −1 the higher spin is passed over only for how its spread carriers are counted. With the true, wider gap the defect might hold them otherwise than in r²SCAN, and that spin might then be the lower. So the energy at a charge of −1 turns on that, and isn't settled.", "The following capture's numbers are only for information, and aren't settled, since the energy of one of its two charges isn't. At a charge of 0 the defect can capture a hole from the valence-band top, which frees 4.00 eV. The atoms then move, and give 0.76 eV to phonons, so the emission peaks at 3.24 eV. Of that relaxation, 0.28 eV is the correction for the cell's size, mostly for the ions' polarisation beyond it. The motion and its forces are only those within the cell. By the forces that set off that motion, the phonons' mean energy is 75 meV, and so the Huang–Rhys factor is 10. That makes the band 0.56 eV wide at half its height in the cold, and 0.59 eV at 300 K. The two states' parabolas cross 3.5 eV up, which is the classical barrier to capture without light. Any error in HSE06's gap passes into these energies.", "Where Zr has a partly filled d or f shell, its levels are less sure, since r²SCAN misplaces such a shell. At a charge of −1 the extra electrons spread widely from each of the search's usual starting structures that settled in PBEsol, whose conduction band lies too low. A DX centre isn't ruled out.", "The levels on the other sites are only for information, and are from r²SCAN's energies in the first supercell, counted from HSE06's valence-band top. On La2 it costs 0.39 eV more in mid-gap, and has (+2/+1) at 0.81 eV; (+1/0) at 4.06 eV. On La4 it costs 0.68 eV more in mid-gap, and has (+1/0) at 4.17 eV.", "This method gives each carrier all of its band edge's move from r²SCAN to HSE06, or none of it, though a carrier may really take a part. Carriers in a wide orbital are given all of it, which raises the calculated state by 1.0 eV at a charge of −1, and may be too much. So the energy at a charge of −1 turns on that, and isn't settled.", "At a charge of 0 the electron was trapped only in the first supercell, so it may be shallow, and that charge's energy and levels aren't settled.", "These numbers aren't settled, and are only for information. The charges that came out stable are +1 and 0. With the Fermi level at the valence-band top, the formation energy came out at 1.01 eV at a charge of 0 and 6.41 eV at −1. A localised carrier's energy is from an orbital of the distorted cell without it, and moves with its band edge from r²SCAN to HSE06. Counted from the valence-band top, the runs put the level (+1/0) at 4.00 eV.", "O₂ is taken as no richer than at 1000 K and 1 bar, and all else is at 0 K. With the Fermi level less than 2.99 eV above the valence-band top its energy is below zero, so it would form until it had pushed the Fermi level back."]}, "run_times": {"this_property": ["Our DFT code, r²SCAN single point, 6 runs: from 24 s (88 atoms, 1 k-point) to 4.0 min (88 atoms, 1 k-point, spin-polarised) on 4 vCPUs (Intel Xeon), summing to 9.0 min.", "Our DFT code, HSE06 single point with band energies (44 atoms, 12 k-points, bands at 7 k-points): 14 min on 16 vCPUs (AMD EPYC).", "Our DFT code, r²SCAN single point with band energies, 2 runs (44 atoms, 36 k-points): 53 s (bands at 4 k-points) and 3.6 min (bands at 12 k-points) on 4 vCPUs.", "Our DFT code, r²SCAN DFPT Γ-point phonons, permittivity and Born charges with their ground state (44 atoms, 18 k-points, further k-points of its own for the field's response): 3.8 min on 16 vCPUs (AMD EPYC).", "Our DFT code, r²SCAN DFPT Γ-point phonons with their ground state (44 atoms, 72 k-points): 27 min on 16 vCPUs (AMD EPYC).", "pydefect, finite-size charge corrections, 98 runs: 2 to 7 s each on 4 vCPUs, summing to 4.2 min.", "Our DFT code, r²SCAN relaxation of a supercell's atoms, to compare its spins, 2 runs (88 atoms, 1 k-point): 1.8 min (3 steps) and 6.1 min (spin-polarised, 6 steps) on 4 vCPUs (Intel Xeon).", "Its runs, timed or not, include those on the perfect crystal, and any on an element, but not those behind its hull of competing phases."]}}